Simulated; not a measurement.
{"formula": "SrPd4Bi", "space_group": "F-43m", "property": "electric field gradients and quadrupole couplings", "method": {"name": "r²SCAN", "program": "our DFT code", "known_error": "In our tests on 74 crystals, 83 quadrupole couplings of various elements lay typically 10% from the measured ones, and within 25% four times in five, though small ones can be far off."}, "notes": ["The gradients are for atoms at rest. Vzz is the tensor's principal value of largest size. A coupling is the size of eQVzz/h, for the isotope's tabulated quadrupole moment Q (Stone, IAEA, INDC(NDS)-0833, 2021).", "Spin–orbit coupling is left out, which can move the gradients at and beside Bi. In our tests it moved some heavy elements' by next to nothing, and Bi's in Bi₂Se₃ by over half.", "The gradient at Pd is what is left of large parts that cancel. In our repeats of gradients over 0.3 × 10²¹ V/m² that passed our other checks, our DFT code's and VASP's sizes differed by over a quarter at 3 of 36 sites of Pd and 12 of 55 of Pt."], "caution": "The crystal's structure or ground state is in some doubt; see the notes after the results.", "structure": {"cell": {"a": 7.758}, "sites": [["Sr", "4a", 0, 0, 0], ["Pd", "16e", 0.6245, 0.6245, 0.6245], ["Bi", "4c", 0.25, 0.25, 0.25]], "relaxed_in": "r²SCAN", "starting_structure": "a calculated one from the Alexandria database"}, "values": {"sites": {"Sr": {"Vzz_1e21_V_per_m2": 0.0}, "Pd": {"Vzz_1e21_V_per_m2": -8.01, "asymmetry": 0.0, "Vzz_axis": "along ⟨111⟩", "isotope": "105Pd", "quadrupole_coupling_size_MHz": 128, "highest_NQR_line_MHz": 38.4}, "Bi": {"Vzz_1e21_V_per_m2": 0.0}}}, "ground_state": {"method": "r²SCAN", "program": "our DFT code", "energy_above_hull_meV_per_atom": 107, "magnetic_order": "none"}, "notes_on_the_results": {"notes": ["Among the atoms of Pd, Vzz lies along 4 different directions.", "By Löwdin's projections, Pd's d orbitals hold 9.36 electrons, and dxy + dx²−y² − (dxz + dyz)/2 − dz² is +0.06, with z along the axis of Vzz. These counts move charge from anions to cations, so they compare only between sites with like neighbours, and to about 0.03 electron. A positive imbalance makes Vzz more positive, but uneven p orbitals, which aren't counted, often outweigh it.", "The remaining notes are on the crystal's structure and ground state.", "Spin–orbit coupling takes the ground state's density of states at the Fermi level from 0.95 to 0.75 per eV per atom. So large a change may come from a sharp peak, and is then unreliable."]}, "run_times": {"this_property": ["Our DFT code, r²SCAN single point with electric field gradients, 2 runs (6 atoms): 21 s (12×12×12 k-mesh) and 34 s (15×15×15 k-mesh) on 4 vCPUs (Intel Xeon).", "Our DFT code, r²SCAN single point (6 atoms, 9×9×9 k-mesh): 17 s on 4 vCPUs (Intel Xeon).", "Together these used 4.8 vCPU-minutes."]}}